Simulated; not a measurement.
{"formula": "Rb2LaNb2O7Cl", "space_group": "P4/mmm", "property": "Bader charges", "method": {"name": "r²SCAN, with Bader's analysis of the density", "program": "our DFT code", "known_error": "In our tests on over 100 crystals, our DFT code's and VASP's mean charges of an element differed by 0.01 e in the median, and by about 0.3 e at most, in perchlorates, where our DFT code's match a calculation with all the electrons."}, "notes": ["Sites are numbered by element in the order of the structure's list, and are given only where an element's atoms differ by 0.05 e or more.", "A Bader charge is not an oxidation state: in a salt it's usually smaller, and in an alloy it also counts how the atoms share the space.", "Our own script averages the atoms' charges, and gives any maximum of the density on a bond between two like atoms of a non-metal or metalloid to those atoms.", "The remaining notes are on the crystal's structure and ground state.", "The gap in r²SCAN is typically 20 to 30% too narrow, by our tests."], "values": {"mean_charges_e": {"Rb": 0.88, "La": 2.2, "Nb": 2.84, "O": -1.26, "Cl": -0.85}, "charges_of_unlike_sites_e": {"O1": -1.39, "O2": -1.12, "O3": -1.29}, "mean_basin_volumes_Å3": {"Rb": 27.1, "La": 17.3, "Nb": 9.3, "O": 14.9, "Cl": 33.4}}, "structure": {"cell": {"a": 3.886, "c": 15.077}, "sites": [["Rb", "2g", 0, 0, 0.3669], ["La", "1a", 0, 0, 0], ["Nb", "2h", 0.5, 0.5, 0.1518], ["O", "1c", 0.5, 0.5, 0], ["O", "2h", 0.5, 0.5, 0.2694], ["O", "4i", 0, 0.5, 0.1233], ["Cl", "1d", 0.5, 0.5, 0.5]], "relaxed_in": "r²SCAN", "starting_structure": "a measured one from the Crystallography Open Database"}, "ground_state": {"method": "r²SCAN", "program": "our DFT code", "energy_above_hull_meV_per_atom": 19, "magnetic_order": "none"}, "run_times": {"this_property": ["Our DFT code, r²SCAN single point with Bader charges (13 atoms, 196 k-points): 16 s on 4 vCPUs (AMD EPYC)."]}}